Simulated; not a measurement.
{"formula": "CdSnBi2", "space_group": "Fm-3m", "property": "Bader charges", "method": {"name": "r²SCAN+rVV10, with Bader's analysis of the density", "program": "our DFT code", "known_error": "In our tests on over 100 crystals, our DFT code's and VASP's mean charges of an element differed by 0.01 e in the median, and by about 0.3 e at most, in perchlorates, where our DFT code's match a calculation with all the electrons."}, "notes": ["A Bader charge is not an oxidation state: in a salt it's usually smaller, and in an alloy it also counts how the atoms share the space.", "Our own script averages the atoms' charges, and gives any maximum of the density on a bond between two like atoms of a non-metal or metalloid to those atoms.", "Electrons between the atoms, as in an electride, count as an atom's unless the density has a maximum there.", "The values leave out spin–orbit coupling."], "caution": "The crystal's structure or ground state is in some doubt; see the notes after the results.", "structure": {"cell": {"a": 7.648}, "sites": [["Cd", "4a", 0, 0, 0], ["Sn", "4b", 0.5, 0.5, 0.5], ["Bi", "8c", 0.25, 0.25, 0.25]], "relaxed_in": "r²SCAN+rVV10", "starting_structure": "a calculated one from the Alexandria database"}, "values": {"mean_charges_e": {"Cd": 0.16, "Sn": 0.13, "Bi": -0.15}, "mean_basin_volumes_Å3": {"Cd": 23.2, "Sn": 26.6, "Bi": 31.0}}, "ground_state": {"method": "r²SCAN+rVV10", "program": "our DFT code", "energy_above_hull_meV_per_atom": 169, "magnetic_order": "none"}, "notes_on_the_results": {"notes": ["The remaining notes are on the crystal's structure and ground state.", "Another structure of this formula, one built by analogy with a form of CdSnSb₂, in space group I-42d, lies 87 meV per atom below the crystal.", "Spin–orbit coupling takes the ground state's density of states at the Fermi level from 0.47 to 0.58 per eV per atom."]}, "run_times": {"this_property": ["Our DFT code, r²SCAN+rVV10 single point with Bader charges (4 atoms, 12×12×12 k-mesh): 13 s on 4 vCPUs (AMD EPYC)."]}}